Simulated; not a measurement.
{"formula": "CrCoAs2", "space_group": "Pmn2_1", "property": "magnetic ground state among collinear orders", "method": {"name": "r²SCAN", "program": "dft", "known_error": "On metals of V to Ni other than oxides and halides in our tests, it told rightly whether a magnet has a net moment or is an antiferromagnet in 82 of 96, made strong magnets' net moments 14% too large on average, and gave moments to 13 of 22 that have no magnetic order. Its competing phases and elements may have used any of our builds. Put on one zero, their energies agreed within 0.13 meV per atom in nine of ten, but about one magnetic run in fifty ended in another state."}, "notes": ["The moments are spins alone, and a site's is that within a sphere whose radius is about 0.4 of its atom's shortest bond.", "A label such as As1 counts that element's sites, in the structure's order.", "The polarisation is averaged over about 0.1 eV.", "Moments that are too large can reverse the polarisation's sign, as they do in iron.", "r²SCAN puts the magnetic metals Cr, Fe and Co too low in energy beside many of their compounds, so one that has been made can seem unstable, most of all where that element is among its competing phases.", "In our tests r²SCAN made most magnetic metals' net moments too large, a few by over half. A weak moment can be several times too large, and even a large one may not be real."], "caution": "Some of these results are doubtful; see the notes after them.", "structure": {"cell": {"a": 3.671, "b": 5.265, "c": 6.255}, "sites": [["Cr", "2a", 0, 0.2457, 0], ["Co", "2a", 0, 0.7474, 0.0396], ["As", "2a", 0, 0.0372, 0.3587], ["As", "2a", 0, 0.5092, 0.6788]], "relaxed_in": "r²SCAN", "starting_structure": "a calculated one from the Open Quantum Materials Database"}, "values": {"magnetic_order": "ferromagnetic", "kind_of_order_is_decided_in_this_method": true, "net_moment_μB_per_formula_unit": 3.37, "magnetisation_T": 0.65, "site_moments_μB": {"Cr": 2.59, "Co": 0.99, "As1": -0.15, "As2": -0.17}, "spin_polarisation_at_fermi_level_percent": 42, "list_of_orders": [{"order": "parallel spins", "energy_meV_per_magnetic_atom": 0}, {"order": "spins opposed in none of the Co–Cr pairs at 2.64 Å, none at 2.65 Å, half at 3.41 Å and none of the Cr–Cr pairs at 3.67 Å", "energy_meV_per_magnetic_atom": 47}, {"order": "spins opposed in all of the Co–Cr pairs at 2.64 Å, none at 2.65 Å, none at 3.41 Å and none of the Cr–Cr pairs at 3.67 Å", "energy_meV_per_magnetic_atom": 81}]}, "ground_state": {"method": "r²SCAN", "program": "dft", "energy_above_hull_meV_per_atom": 48}, "notes_on_the_results": {"notes": ["By their coarse meshes of k-points, the list's energies can be several meV off.", "This is the lowest state found from 18 collinear starts. The list's distances and energies, per Cr or Co atom, are from rougher runs with fewer k-points, on the structure relaxed from parallel spins. With the two compared states relaxed and with the full k-points, the best other state of short period (spins opposed in none of the Co–Cr pairs at 2.64 Å, none at 2.65 Å, half at 3.41 Å and all of Cr–Cr at 3.67 Å) lies 66 meV per Cr or Co atom higher. An order that turns over less often, as with two layers up and two down, or unevenly, as with one spin in four, lies closer to parallel spins, at +45 meV per Cr or Co atom with the full k-points, but isn't counted as the best other state. The list leaves out further states, from +100 up.", "The best other state, which lay at +102 meV per Cr or Co atom in the rougher runs, has relaxed into a structure that differs from the ground state's by a strain of up to 4.4% and shifts of up to 0.16 Å. A start with parallel spins that is relaxed from there reaches no clearly lower form."]}}